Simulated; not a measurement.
{"formula": "LiNbS2", "space_group": "P6_3/mmc", "property": "large polarons", "method": {"name": "r²SCAN, by Fröhlich's model and Feynman's solution of it, from the band masses, the Born charges and the vibrations at Γ", "program": "dft", "known_error": "In our tests on six simple semiconductors and halides, the electrons' coupling lay within 20% of the value that follows from measurements in five (listed by Devreese, arXiv:cond-mat/0004497) and was half of it in CuCl (whose measured phonon we took from memory), and holes, edges of d or f bands and compounds of Pb, Bi or Po weren't tested."}, "notes": ["Masses are in electron masses, at the polar phonons' energy from each band edge, and α is the Fröhlich coupling. The model leaves out short-range forces, which can trap a carrier whatever its α.", "Here k is in the reciprocal vectors of the cell that is given."], "caution": "Some of these results are doubtful; see the notes after them.", "structure": {"cell": {"a": 3.371, "c": 12.891}, "sites": [["Li", "2a", 0, 0, 0], ["Nb", "2b", 0, 0, 0.25], ["S", "4f", "1/3", "2/3", 0.1281]], "relaxed_in": "r²SCAN", "starting_structure": "a measured one from the Crystallography Open Database"}, "values": {"electron_frohlich_coupling": 0.289, "electron_polaron_binding_meV": 13, "electron_polaron_mass_m_e": 0.63, "hole_frohlich_coupling": 0.294, "hole_polaron_binding_meV": 13, "hole_polaron_mass_m_e": 0.6, "mean_longitudinal_polar_phonon_meV": 44}, "ground_state": {"method": "r²SCAN", "program": "dft", "energy_above_hull_meV_per_atom": 0, "magnetic_order": "none"}, "notes_on_the_results": {"notes": ["ε∞ is 11.57 and ε₀ is 14.6, and 1/ε∞ − 1/ε₀, as a mean over directions, is 0.0217. The longitudinal polar modes that screen most lie between 30 and 55 meV.", "Electrons, at a point near k = (0.17, 0.17, 0): the conductivity mass is 0.59, and α uses ⟨√m⟩² = 0.60. Summed over the polar modes, α is 0.29, and with a mean phonon of 43 meV the length √(ħ/2mω) is 12.1 Å. The polaron is bound by 12.6 meV, and its mass is 0.63.", "Holes, at Γ: the conductivity mass is 0.57, and α uses ⟨√m⟩² = 0.57. Summed over the polar modes, α is 0.29, and with a mean phonon of 44 meV the length √(ħ/2mω) is 12.3 Å. The polaron is bound by 13.0 meV, and its mass is 0.60.", "With so narrow a calculated gap, ε∞ and a light band's mass can be far off, and the polarons' values with them.", "The remaining notes are on the crystal's structure and ground state.", "At its size, the gap in r²SCAN is typically 20 to 40% too narrow, by our tests, and can be under half the real one."]}, "run_times": {"this_property": ["r²SCAN DFPT Γ-point phonons, permittivity and Born charges with their ground state (8 atoms, 192 k-points, further k-points of its own for the field's response): 19 s on 16 vCPUs (AMD EPYC).", "r²SCAN single point with band energies, 2 runs (8 atoms, 243 k-points): 5 s (bands at 99 k-points) and 5 s (bands at 42 k-points) on 4 vCPUs (AMD EPYC).", "Together these used 5.7 vCPU-minutes."]}}